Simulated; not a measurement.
{"formula": "C10H18CoN2O8", "space_group": "P2_1/c", "property": "effective masses", "method": {"name": "r²SCAN+rVV10 without spin–orbit coupling or phonons, as the bare bands' conductivity masses, averaged over each edge's carriers at 300 K", "program": "The DFT code and BoltzTraP2 26.3.1"}, "notes": ["A carrier's mass is the harmonic mean over directions.", "The distance to the next band is the least at one k-point, among the states within 0.1 eV of the edge.", "A density-of-states mass is that of one band with both spins which would hold as many carriers.", "The moments are held in their order, which a real crystal may have lost at 300 K. Another order, even of nearly the same energy, can halve or double a heavy mass.", "Values are capped at 50 mₑ. A heavier mass is only rough, and the interpolation's noise can make it far too light.", "Coordinates of k are in the reciprocal axes of the conventional cell.", "The remaining notes are on the crystal's structure and ground state.", "Without a U, the gap in r²SCAN+rVV10 of a compound with moments on an open d shell can be several times too narrow.", "r²SCAN+rVV10 can choose the wrong magnetic order, or give one to a crystal that really has none."], "caution": "Some of these results are doubtful; see the notes after them.", "values": {"electron_mass_mₑ": 8.6, "electron_masses_by_direction_mₑ": {"along c": 3.2, "normal to the bc plane": 47, "along b": "over 50"}, "electron_density_of_states_mass_mₑ": 6.5, "effective_density_of_conduction_states_at_300_K_per_cm3": 4.1e+20, "conduction_bottom_at": "zone-boundary point k = (0.5, 0, 0)", "distance_to_the_next_conduction_band_of_its_spin_eV": 0.0, "distance_to_the_conduction_bottom_of_the_other_spin_eV": 1.02, "hole_mass_mₑ": 8.1, "hole_masses_by_direction_mₑ": {"along c": 2.7, "normal to the bc plane": "over 50", "along b": "over 50"}, "hole_density_of_states_mass_mₑ": 8.9, "effective_density_of_valence_states_at_300_K_per_cm3": 6.6e+20, "valence_top_at": "zone-boundary point k = (0.5, 0.5, −0.5)", "distance_to_the_next_valence_band_of_its_spin_eV": 0.0, "distance_to_the_valence_top_of_the_other_spin_eV": 0.25}, "structure": {"cell": {"a": 8.293, "b": 11.827, "c": 7.879, "beta": 115.02}, "sites": [["N", "4e", 0.4243, 0.2163, 0.0242], ["H", "4e", 0.1181, 0.707, 0.5518], ["H", "4e", 0.1244, 0.6602, 0.7438], ["H", "4e", 0.1573, 0.2407, -0.065], ["H", "4e", 0.3249, 0.1244, 0.4153], ["H", "4e", 0.3128, 0.6835, 0.29], ["H", "4e", 0.3751, 0.6272, 0.5168], ["H", "4e", 0.4547, 0.5627, 0.3634], ["H", "4e", 0.47, 0.6613, 0.0904], ["H", "4e", 0.5285, 0.123, 0.6256], ["Co", "2a", 0, 0, 0], ["C", "4e", 0.007, 0.0354, 0.3823], ["C", "4e", 0.0352, 0.578, 0.9662], ["C", "4e", 0.2632, 0.177, -0.0103], ["C", "4e", 0.4205, 0.6428, 0.4075], ["C", "4e", 0.4526, 0.1657, 0.4923], ["O", "4e", 0.0168, 0.0808, 0.2437], ["O", "4e", 0.079, 0.6722, 0.9261], ["O", "4e", 0.1468, 0.6396, 0.6335], ["O", "4e", 0.233, 0.0767, 0.0146]], "relaxed_in": "r²SCAN+rVV10", "starting_structure": "a measured one from the Crystallography Open Database"}, "ground_state": {"method": "r²SCAN+rVV10", "program": "dft", "energy_above_hull_meV_per_atom": 185, "magnetic_order": "ferromagnetic", "kind_of_order_is_decided_in_this_method": false}, "notes_on_the_results": {"notes": ["Electrons, whose edge lies at the zone-boundary point k = (0.5, 0, 0): 3.16 mₑ along c, 47.4 normal to the bc plane and 88 along b, with a harmonic mean of 8.60. Their density-of-states mass, that of one band with both spins which would hold as many carriers as all their valleys do, is 6.45 mₑ. At the edge's own wavevector, the next band of its spin lies 0.02 eV higher. Among the states within 0.1 eV of the edge, that vertical distance falls to zero. The other spin's edge lies about 1.02 eV higher.", "Holes, whose edge lies at the zone-boundary point k = (0.5, 0.5, −0.5): 2.73 mₑ along c, 240 normal to the bc plane and 890 along b, with a harmonic mean of 8.08. Their density-of-states mass, that of one band with both spins which would hold as many carriers as all their valleys do, is 8.86 mₑ. Two bands of one spin meet at the edge, to within 5 meV. The other spin's edge lies about 0.25 eV lower.", "HSE06 puts the valence top at zone-boundary point k = (0.5, 0, 0), so the holes' masses may differ from these.", "The gap of these bands, 1.69 eV, is well under HSE06's, 4.00, but HSE06 can overstate the gaps of such compounds, so either may be the nearer.", "The remaining notes are on the crystal's structure and ground state.", "The crystal's relaxation moved far from the starting structure.", "Its volume ends 6% smaller than in the measured structure from which it began. The calculation leaves out thermal and zero-point expansion.", "The magnetic order is undecided, since the lowest states are too close to rank with confidence. The spins lie 7.1 Å or more apart and hardly couple, so they would be paramagnetic at all but the lowest temperatures."], "on_the_method": {"known_error": "We have no test on magnets or on bands as narrow as its electrons' and holes', whose masses depend strongly on the functional, and whose real carriers often hop as small polarons."}}, "run_times": {"this_property": ["r²SCAN+rVV10 single point with band energies, 5 runs (78 atoms, 60 k-points, spin-polarised): from 59 s (bands at 1 k-point) to 5.5 min (bands at 320 k-points) on 16 vCPUs (AMD EPYC), summing to 15 min.", "BoltzTraP2, band interpolation and Boltzmann transport (78 atoms, 8 bands, 193 irreducible k-points): 4 s on 4 vCPUs (AMD EPYC).", "Together these used 4.0 vCPU-hours."]}}